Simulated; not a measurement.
{"formula": "Ba2Ir3O9", "space_group": "I23", "property": "dilute substitutional solute", "of": {"solute": "Mo"}, "method": {"name": "r²SCAN supercell, relaxed in a fixed cell and corrected for its strain", "program": "dft", "known_error": "In pure non-magnetic metals, plain r²SCAN missed 22 measured heats of solution by 0.13 eV on average and up to 0.5, 32 changes of volume by 0.6 Å³ and up to 3.8, with transition metals' the worst, and 18 bindings with a vacancy by 0.07 eV and up to 0.2, and all three heats at saturation were 0.3 to 0.7 eV too high; no compound was checked; no magnet was checked in this functional."}, "notes": ["An element's sites are numbered in the order in which the structure lists them.", "The values leave out spin–orbit coupling.", "The remaining notes are on the crystal's structure and ground state.", "Without a U, r²SCAN can turn an insulating oxide or halide with moments into a metal.", "The magnetic orders were compared without spin–orbit coupling, which is strong on Ir, and can change which is lowest.", "r²SCAN can give a metal moments that are too large, or that the real one lacks, and can choose the wrong order."], "caution": "Some of these results are doubtful; see the notes after them.", "structure": {"cell": {"a": 9.455}, "sites": [["Ba", "8c", 0.1893, 0.1893, 0.1893], ["Ir", "12e", 0.3435, 0.5, 0], ["O", "12d", 0.3594, 0, 0], ["O", "24f", 0.0154, 0.3433, 0.7053]], "relaxed_in": "r²SCAN", "starting_structure": "a calculated one from the Materials Project"}, "values": {"heat_of_solution_from_its_element_eV": null, "heat_of_solution_at_saturation_eV": null, "change_of_volume_Å3_per_solute_atom": null}, "ground_state": {"method": "r²SCAN", "program": "dft", "energy_above_hull_meV_per_atom": 0, "magnetic_order": "antiferromagnetic"}, "notes_on_the_results": {"notes": ["Those differ slightly, which adds to the error of any difference between the runs, and can by itself fail a check.", "One atom of Mo took the place of one of Ir or Ba or O in an antiferromagnetic supercell of 56 atoms that repeats every 8.2 Å, and the atoms were relaxed in the fixed cell. Each of 16 unlike sites was calculated.", "With the Mo on Ir or Ir, a check fails. It changes the moments of atoms over 5.1 Å away by up to 0.5 μB, so the supercell has left the crystal's magnetic state. With the Mo on Ir, a check fails. It changes the moments of atoms over 5.1 Å away by up to 0.6 μB, so the supercell has left the crystal's magnetic state. So the numbers below are only as calculated, and none counts as a value.", "Its heat of solution on Ir is −5.52 eV, counted from bcc Mo (space group Im-3m), so dissolving it gives off heat. That is for the growth of the host that favours the solute most, with a chemical potential, counted from the element at 0 K, of −0.70 eV for Ir, in equilibrium with O₂ gas at 1000 K and 1 bar and solid Ba₂IrO₅ from Alexandria. The heat would be −5.52 eV on Ir, −5.51 eV on Ir, −5.50 eV on Ir, 0.13 eV on Ba, 0.19 eV on Ba, 1.52 eV on O2, 1.59 eV on O2, 1.65 eV on O2, 1.67 eV on O2, 1.85 eV on O2, 1.93 eV on O2, 3.01 eV on O1, 3.06 eV on O1, 3.11 eV on O1 and 3.13 eV on O1, in the growth that favours each. So those differences needn't be site preferences. The Mo prefers the site of Ir to that of Ba by 5.73 eV where the host is grown poorest in Ir, the site of Ir to that of Ba by 5.60 eV where it is poorest in Ba, and the site of Ir to that of Ba by 5.54 eV where it is poorest in O. At saturation the heat on Ir is 1.39 eV, with chemical potentials, counted from the elements at 0 K, of −6.63 eV for Mo and −0.41 eV for Ir, in equilibrium with solid IrO₂ from the Materials Project, solid BaIrO₃ from our own calculations and solid BaMoO₄ from the Materials Project. That heat depends on how stable solid BaIrO₃ really is, for which only a predicted structure was used. The higher the heat at saturation, the less dissolves.", "With the Mo on Ir, relaxing moves the nearest atoms: 6 O by between 0.11 Å inwards and 0.05 Å outwards. The Mo ends 0.10 Å off the site, and as nearest neighbours has 6 O at 1.90 to 1.98 Å. By the cell's stress and the host's bulk modulus, each atom of Mo would shrink the crystal by 2.0 Å³, or 13% of a mean atom's volume. The Mo itself has next to no moment. The cell has a net moment of 0.42 μB.", "On Ir the Mo would change the volume by −0.6 Å³, has next to no moment, and has 6 O at 1.90 to 1.98 Å. On Ba it would change the volume by −8.8 Å³, ends 0.86 Å off the site, has a moment of 1.63 μB, and has 6 O at 2.16 to 2.28 Å.", "With the Mo on O2, a check fails. With the atom put back, the supercell doesn't return to the crystal's state, but stays 1.99 eV above it. It changes the moments of atoms over 5.0 Å away by up to 0.5 μB, so the supercell has left the crystal's magnetic state. With the Mo on O2, a check fails. With the atom put back, the supercell doesn't return to the crystal's state, but stays 1.99 eV above it. With the Mo on O2, a check fails. With the atom put back, the supercell doesn't return to the crystal's state, but stays 1.86 eV above it. With the Mo on O2, a check fails. It changes the moments of atoms over 5.0 Å away by up to 0.7 μB, so the supercell has left the crystal's magnetic state. With the Mo on O2, a check fails. With the atom put back, the supercell doesn't return to the crystal's state, but stays 1.87 eV above it. With the Mo on O2, a check fails. It changes the moments of atoms over 5.0 Å away by up to 0.8 μB, so the supercell has left the crystal's magnetic state. With the Mo on O1 or O1, a check fails. It changes the moments of atoms over 5.0 Å away by up to 0.5 μB, so the supercell has left the crystal's magnetic state. That bears only on a much dearer site's figure.", "No site between the atoms was calculated. Each cell was relaxed again after the Mo had been pushed 0.3 Å off its place, so that no symmetry could hold it. That lowered the cell's energy by 0.15 eV for the lone Mo on O2, 2.92 eV for the lone Mo on O1 and 2.45 eV for the lone Mo on O1, and the results above are for those forms. That relaxation also gained 0.03 eV for the lone Mo on O2, but a later run or check failed there, so the results above leave that out. A lower form may still have been missed. Zero-point motion and the entropy of vibrations are left out.", "The remaining notes are on the crystal's structure and ground state.", "In its magnetic order, a distortion shifts atoms by up to 0.02 Å, which is averaged out in the structure that is given.", "Spin–orbit coupling takes the ground state's density of states at the Fermi level from 0.33 to 0.49 per eV per atom.", "Spin–orbit coupling takes the ground state's largest spin moment from 0.42 to 0.13 μB."]}, "run_times": {"this_property": ["Choice of a supercell: 1 s on 16 vCPUs (AMD EPYC).", "r²SCAN single point, 70 runs (56 atoms, spin-polarised): from 50 s (18 k-points) to 17 min (180 k-points) on 16 vCPUs (AMD EPYC), summing to 5.6 h.", "r²SCAN relaxation in a fixed cell, 51 runs (56 atoms, 18 k-points, spin-polarised): from 82 s (6 steps) to 16 min (57 steps) on 16 vCPUs (AMD EPYC), summing to 3.4 h.", "r²SCAN relaxation in a fixed cell, 4 runs (56 atoms, 18 k-points, spin-polarised): from 41 min (15 steps) to 1.9 h (50 steps) on 16 vCPUs (AMD EPYC), summing to 5.1 h.", "Together these used 225 vCPU-hours.", "Its runs, timed or not, include those on the perfect crystal, but not any shared ones behind its elements' energies and its competing phases."]}}